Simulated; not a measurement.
{"formula": "C2H8CdCl3N", "space_group": "P2_1/c", "property": "Bader charges", "method": {"name": "r²SCAN+rVV10, with Bader's analysis of the density", "program": "our DFT code", "known_error": "In our tests on over 100 crystals, our DFT code's and VASP's mean charges of an element differed by 0.01 e in the median, and by about 0.3 e at most, in perchlorates, where our DFT code's match a calculation with all the electrons."}, "notes": ["Sites are numbered by element in the order of the structure's list, and are given only where an element's atoms differ by 0.05 e or more.", "A Bader charge is not an oxidation state: in a salt it's usually smaller, and in an alloy it also counts how the atoms share the space.", "Our own script averages the atoms' charges, and gives any maximum of the density on a bond between two like atoms of a non-metal or metalloid to those atoms.", "The remaining notes are on the crystal's structure and ground state.", "The gap in r²SCAN+rVV10 is typically 20 to 30% too narrow, by our tests."], "values": {"mean_charges_e": {"N": -1.1, "H": 0.18, "Cd": 1.2, "C": 0.26, "Cl": -0.68}, "charges_of_unlike_sites_e": {"H1": 0.08, "H2": 0.46, "H3": 0.08, "H4": 0.47, "H5": 0.08, "H6": 0.08, "H7": 0.09, "H8": 0.08}, "mean_basin_volumes_Å3": {"N": 10.3, "H": 5.6, "Cd": 15.9, "C": 9.6, "Cl": 30.7}}, "structure": {"cell": {"a": 8.474, "b": 13.033, "c": 6.676, "beta": 98.38}, "sites": [["N", "4e", 0.2227, 0.0567, 0.1819], ["H", "4e", 0.1133, 0.035, 0.4412], ["H", "4e", 0.1183, 0.0769, 0.0921], ["H", "4e", 0.1895, 0.1606, 0.412], ["H", "4e", 0.2368, 0.5211, 0.6659], ["H", "4e", 0.3232, 0.0568, 0.4879], ["H", "4e", 0.3435, 0.1926, 0.129], ["H", "4e", 0.3569, 0.0925, 0.9494], ["H", "4e", 0.4683, 0.0847, 0.1979], ["Cd", "4e", 0.2003, 0.7414, 0.0234], ["C", "4e", 0.2114, 0.0789, 0.3973], ["C", "4e", 0.3577, 0.1105, 0.1085], ["Cl", "4e", 0.0126, 0.1677, 0.7789], ["Cl", "4e", 0.1949, 0.5963, 0.2878], ["Cl", "4e", 0.4035, 0.6615, 0.8088]], "relaxed_in": "r²SCAN+rVV10", "starting_structure": "a calculated one from the Materials Project"}, "ground_state": {"method": "r²SCAN+rVV10", "program": "our DFT code", "energy_above_hull_meV_per_atom": 62, "magnetic_order": "none"}, "run_times": {"this_property": ["Our DFT code, r²SCAN+rVV10 single point with Bader charges (60 atoms, 60 k-points): 34 s on 16 vCPUs (AMD EPYC)."]}}